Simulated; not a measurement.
{"formula": "Sr2Ni3PtGe4", "space_group": "P-4m2", "property": "optical response and colour of a metal", "method": {"name": "r²SCAN", "program": "dft", "known_error": "In our tests on 21 metals, its reflectance near 633 nm missed the measured one by 4 percentage points in the median, but by 19 to 28 in copper, TiN and AuAl₂, and in an earlier test by 38 in VN."}, "notes": ["The spectrum is that of independent particles, without local fields or spin–orbit coupling. The free electrons' damping isn't calculated, but taken as 0.1 eV. The transitions between bands are smeared by 0.1 eV, and their lifetimes, which would smooth peaks and dips, are left out.", "A reflectance is a flat surface's at normal incidence, and the colour is that of its mirror reflection in daylight. They and ε are means over polarisations. The film is free-standing and has that mean ε, and the sunlight is AM1.5G. The sphere is far smaller than the wavelength, and a value for a range is a mean over photon energy.", "The lowest plasmon is taken as the first energy at which ε₁ rises through zero with an ε₂ under 2, or under 5 if that zero is sharp. The strongest peak of energy loss can lie far higher. Over 8 eV ε₁ often grazes zero, so the plasmon can be many eV wide, and another zero could have counted. Its energy hasn't been tested against measurement."], "structure": {"cell": {"a": 4.217, "c": 9.997}, "sites": [["Sr", "2g", 0, 0.5, 0.2551], ["Ni", "1a", 0, 0, 0], ["Ni", "2g", 0, 0.5, 0.6198], ["Pt", "1b", 0.5, 0.5, 0], ["Ge", "1c", 0.5, 0.5, 0.5], ["Ge", "1d", 0, 0, 0.5], ["Ge", "2g", 0, 0.5, 0.868]], "relaxed_in": "r²SCAN", "starting_structure": "a calculated one from the Alexandria database"}, "values": {"unscreened_plasma_energy_of_free_electrons_eV": 4.59, "least_unscreened_plasma_energy_over_polarisations_eV": 3.13, "polarisation_of_plasmon_and_onset": "across c", "lowest_plasmon_eV": 14.87, "interband_onset_eV": null, "reflectance_percent": {"450 nm": 42, "550 nm": 50, "633 nm": 60, "650 nm": 61}, "permittivity_at_633_nm": {"ε1": -6.8, "ε2": 11}, "interband_ε2": {"0.5 eV": 68, "0.75 eV": 57, "1 eV": 36, "1.25 eV": 25, "1.5 eV": 15, "2 eV": 9.8, "3 eV": 7.0, "5 eV": 6.5}, "plasmonic_quality_−ε1/ε2_at_633_nm": 0.65, "colour_CIELAB": {"L*": 77, "a*": 3, "b*": 10, "C*": 11}, "sunlight_absorbed_by_an_opaque_piece_percent": 37, "daylight_through_a_10_nm_film_percent": 42, "width_of_hyperbolic_range_eV": 0.0, "absorption_of_a_small_sphere_in_water_um2_per_um3": {"400 to 700 nm": 29, "700 to 1350 nm": 5.5}, "mean_interband_ε2_from_800_to_2500_nm": 39}, "ground_state": {"method": "r²SCAN", "program": "dft", "energy_above_hull_meV_per_atom": 49, "magnetic_order": "none"}, "notes_on_the_results": {"notes": ["The free electrons' plasma energy is 4.59 eV (5.2 across c and 3.1 along c). The plasmon is given for light polarised across c, where the crystal conducts best. That polarisation's ε₁ first rises through zero at 2.98 eV, but with an ε₂ of 8.1 that is too damped to count as a plasmon. The lowest zero that is sharp, or has little loss, is the plasmon at 14.87 eV.", "Up to 8 eV, the mean ε₂ of the transitions between bands has a local peak of 8.5 at 4.1 eV. For light polarised across c, the ε₂ of the transitions between bands is already over 1 at 0.3 eV, the lowest energy that is looked at, so no onset is given. A clear window, in which it stays under 1 just above the plasmon, is looked for only where the plasmon lies under 5 eV.", "At 633 nm, depending on the polarisation, it reflects 58% across c and 64% along c, a contrast of 5 points by the unrounded values.", "Between 0.5 and 5 eV, a small sphere of it in water absorbs with its most prominent peak at 3.56 eV, where its cross-section for each volume is 40 μm² per μm³ and ε is −0.16 + 7.3i for the polarisation that absorbs most. By 5 eV that cross-section has risen further, to 62. The sphere's plasmon needs ε₁ near −3.5 and a small ε₂.", "From 6.27 eV to 7.22 eV, ε₁ is negative for one polarisation and positive for another, and that is the widest of several such stretches. But to count as hyperbolic it has to be larger in size than ε₂ in both, and no such range is 0.05 eV wide. Within that stretch it comes nearest at 6.81 eV, where ε is −0.74 + 5.8i across c and 0.74 + 5.8i along c."]}, "run_times": {"this_property": ["r²SCAN single point with independent-particle optics (10 atoms, 300 k-points, 75-point k-mesh for the optics, 161 bands, k·p interpolation between the k-points): 92 s on 4 vCPUs (AMD EPYC)."]}}